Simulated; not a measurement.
{"formula": "Sr2TiF7", "space_group": "P2_1/c", "property": "orbital make-up of the electronic states", "method": {"name": "r²SCAN+U (U = 1.4 eV on Ti), with Löwdin's projections of the states", "program": "our DFT code", "known_error": "In our tests on eleven compounds of Cr to Ni, VASP's U, which acts on other orbitals than our DFT code's, gave the d states 1 to 9 points more of the valence edge, in one made the lowest empty state another band's, and moved the d states' centre up by up to 0.4 eV and the anion's p down by up to 0.6 in the five where those were compared, while another choice of orbitals often changes a share by 10 to 60% of itself."}, "notes": ["Our DFT code projects the states on free atoms' orbitals, made orthogonal by Löwdin's method, and our own script averages over energy, so counts and shares are approximate.", "A shell's centre is the mean energy of the middle 80% of its filled states, over all its element's atoms, and its marks are the means around their 10% and 90% points. Its count includes its share of the bonds, so a formally empty shell has one too.", "What a shell has below the lowest energy that is counted, as in the 2s bands of N, O and F, is left out, so its count can be short.", "Energies are from the valence-band top, and states are counted down to −12 eV. A shell may have gaps between its marks, so its centre is a mean and needn't be a level. Weight in a distant band can pull a mark far out, and the centre too.", "The U lowers the filled states of the shell that it acts on and raises the empty ones, so these figures depend on its size.", "The shares of the highest filled and the lowest empty state are means over any states that are degenerate with them. Those within 0.3 eV can differ, since a flatter band nearby can outweigh that state.", "The rest of the states lies in shells that aren't named, such as most elements' outer s, or in no orbital, as between the atoms. Most metals' empty p shells aren't projected on, so their neighbours' counts and shares take in part of that weight.", "The empty d shell of Sr is projected on for the shares, and not for the counts.", "The d shell of Sr is wide enough to take in part of the neighbours' states, so its weight in the filled states can be too high.", "The remaining notes are on the crystal's structure and ground state.", "In our tests on five chlorides and bromides, the gap in r²SCAN with a U was up to 1.5 eV too narrow. We have tested no fluoride, whose gap may be several eV too narrow.", "r²SCAN+U can choose the wrong magnetic order, or give one to a crystal that really has none.", "A U can give moments to a compound with one d electron that really has none, as it does the metal SrVO₃, and VO₂, whose ions really pair."], "caution": "The crystal's structure or ground state is in some doubt; see the notes after the results.", "values": {"filled_shells": {"Ti 3d": {"electrons_per_atom": 1.9, "centre_eV": -3.41, "lower_mark_eV": -6.5, "upper_mark_eV": 0.0}, "F 2p": {"electrons_per_atom": 5.7, "centre_eV": -5.29, "lower_mark_eV": -6.5, "upper_mark_eV": -4.2}}, "shares_within_0.3_eV_of_the_valence_band_top_percent": {"Ti 3d": 85, "F 2p": 12, "Sr 4d": 1, "the rest": 1}, "shares_within_0.3_eV_of_the_conduction_band_bottom_percent": {"Ti 3d": 89, "F 2p": 9, "Sr 4d": 1, "the rest": 2}, "shares_of_the_highest_filled_state_percent": {"Ti 3d": 85, "F 2p": 13, "the rest": 2}, "shares_of_the_lowest_empty_state_percent": {"Ti 3d": 88, "F 2p": 9, "Sr 4d": 1, "the rest": 3}, "other_spins_edge_below_the_valence_band_top_eV": 3.9, "other_spins_edge_above_the_conduction_band_bottom_eV": 0.73, "top_and_bottom_have_opposite_spins": false}, "structure": {"cell": {"a": 5.4, "b": 12.13, "c": 8.18, "beta": 90.2}, "sites": [["Sr", "4e", 0.235, 0.0613, 0.3233], ["Sr", "4e", 0.2362, 0.721, 0.4464], ["Ti", "4e", 0.2818, 0.1245, 0.7865], ["F", "4e", 0.016, 0.2462, 0.305], ["F", "4e", 0.0171, 0.1042, 0.5932], ["F", "4e", 0.2026, 0.138, 0.023], ["F", "4e", 0.2098, 0.5372, 0.2815], ["F", "4e", 0.3863, 0.573, 0.6247], ["F", "4e", 0.4843, 0.2326, 0.2977], ["F", "4e", 0.4863, 0.1044, 0.5787]], "relaxed_in": "r²SCAN+U (U = 1.4 eV on Ti)", "starting_structure": "a guess, made by putting other elements into another crystal's structure, and relaxing or resizing it with learned potentials"}, "ground_state": {"method": "r²SCAN+U", "program": "our DFT code", "energy_above_hull_meV_per_atom": 0, "magnetic_order": "ferromagnetic", "kind_of_order_is_decided_in_this_method": false}, "notes_on_the_results": {"notes": ["The remaining notes are on the crystal's structure and ground state.", "The magnetic order is undecided, since the lowest states are too close to rank with confidence.", "The electrons with a U may settle in several states, and this is the lowest that a search found in this cell."]}, "run_times": {"this_property": ["Our DFT code, r²SCAN+U single point with density of states, 2 runs (40 atoms, 45 k-points, 350-point k-mesh for the density of states, spin-polarised): 5.6 to 5.8 min each on 16 vCPUs (AMD EPYC).", "Of these, the runs added for the analysis of the shells (methods run: r²SCAN+U) used 89 vCPU-minutes.", "Of these, the runs added for the analysis of the band edges (methods run: r²SCAN+U) used 93 vCPU-minutes.", "A calculation may also rest on runs that weren't added for it."]}}